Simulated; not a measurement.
{"material": "amorphous SiO₂/largely crystalline HfO₂ with an oxide layer of 75% Sr and 25% Ta", "family": "dipole layers between amorphous silica and largely crystalline hafnia", "design": {"dopant": "Sr", "codopant": "Ta", "share": 25}, "added_cations_1e14_per_cm2": {"Sr": 5.44, "Ta": 1.81}, "method": "Learned potentials made this structure. NEP89 quenched the two films, and PET-MAD relaxed them, and then, with every mass set to 25 u, melted the middle of the stack at 5000 K, held it at 3200 K for 4.5 ps, cooled it to 1400 K in 9 ps and then to 100 K, and relaxed it. r²SCAN at 500 eV (PAW, Γ point, dipole correction) then relaxed it for up to 12 steps, towards 0.12 eV/Å. Atoms tagged 0 stayed where the potentials put them, and those tagged 2 moved as one body. The undoped stacks' and crystalline oxides' values were calculated beforehand in the DFT code, with the same PAW files. A threshold shift is the vacuum step of a blank, which is the same stack with a layer of HfO₂, less this stack's.", "check_against_measurements": "This method missed its check: for six elements, differences between mean shifts were 0.32 V off, where 0.25 was allowed and predicting no change gives 0.44. That supports a large change's direction, and not its size. The other quantities are unchecked. Measured with Sr alone, in other stacks: the most negative of five caps of unknown dose (Kirsch et al., Applied Physics Letters, 2008), whose shifts were 0.25 to 0.6 V in size (Sivasubramani et al., VLSI Symposium 2007).", "limits": "There is no silicon channel, gate metal or fixed charge, and the layer was put at the interface by hand. The potentials have no explicit long-range electrostatics. PET-MAD's energies favour large dipoles more than r²SCAN's do, so it probably exaggerates differences between layers. The slab's free faces can set its gap. The melt's height is fixed by an assumed volume for each oxide, which the added thickness mostly repeats.", "note": "This is one small glass. Its step scatters from glass to glass by 0.6 to 1.2 V, depending on the layer, so only the mean of many is a prediction. A state's shares are as the DFT code divides it among the atoms, and another division would give other shares.", "zero_of_the_shifts": "The blank only adds HfO₂ to HfO₂, which should shift nothing, yet its vacuum step lies 0.26 ± 0.05 V from that of the stack with no layer, for an unknown cause. So the zero of these shifts is unsure by about that much, and those from the blank were mostly more negative than the measured ones.", "threshold_shift_of_all_cells_V": {"mean": -0.908, "standard_error": 0.078, "cells": 128, "mean_from_the_stack_with_no_layer": -0.643}, "r2SCAN": {"vacuum_step_hafnia_less_silica_eV": -0.663, "slab_gap_eV": 4.209, "highest_filled_state_shares": {"O": 0.95, "Si": 0.0, "Hf": 0.04, "Sr": 0.01, "Ta": 0.0}, "lowest_empty_state_shares": {"O": 0.4, "Si": 0.0, "Hf": 0.6, "Sr": 0.0, "Ta": 0.0}, "threshold_shift_V": -0.862, "largest_force_left_eV_per_angstrom": 0.074, "dopants": {"Sr": {"effective_coordination_number": 5.53, "oxygen_bond_angstrom": 2.574, "share_of_its_oxygens_on_Si": 0.64, "share_of_its_oxygens_on_Hf": 0.4}, "Ta": {"effective_coordination_number": 4.56, "oxygen_bond_angstrom": 1.909, "share_of_its_oxygens_on_Si": 0.1, "share_of_its_oxygens_on_Hf": 0.7}}, "Si_O_Si_bridges": 42, "oxygens_on_one_Si": 12, "O_O_bonds": 0}, "structure_from_the_learned_potentials": {"cell_angstrom": [10.5, 10.5, 29.0], "elements": "O Si Si O O O Si O O O O Si O Si Si O Si Si O O O Si Si O O O O O O O O O Si O O O Si Si O O O Si O O O O Si O Si O Si O O O O Si O O Si Si O O Si Si O O Si O Si O O O Hf O O Hf O O Hf O O O Hf Hf Hf O O Hf O O Hf O O Hf O O O Hf O O O O O O Hf Hf O O O O O O O O O O O Hf Hf O O O O O O Hf Hf O O Hf O O Hf Hf Hf O O O O Hf O Hf Hf Hf O Sr Sr Sr O Sr O O Sr O O O Ta Ta O Sr O O O", "tags": "1101111001111010111110111011011110010100000000110000011001111100100100001221221122211221221112221111111221112112122212211121221222112222211112211111111111111111111", "positions_angstrom": [[1.654, 2.623, 9.412], [1.438, 7.983, 9.244], [0.545, 3.571, 8.693], [3.769, 3.7, 10.819], [10.338, 4.402, 9.852], [7.459, 1.241, 9.202], [4.614, 0.742, 11.613], [4.433, 6.752, 5.106], [5.133, 9.379, 5.602], [9.897, 8.872, 12.47], [4.884, 5.623, 9.332], [9.985, 5.918, 10.283], [1.455, 3.036, 12.008], [8.955, 9.348, 6.742], [4.668, 8.593, 13.1], [5.259, 4.156, 5.162], [8.688, 7.37, 15.833], [0.169, 9.834, 11.477], [7.612, 6.491, 16.671], [5.205, 10.463, 10.332], [5.553, 4.718, 12.495], [8.358, 6.497, 7.996], [6.252, 9.166, 15.717], [5.537, 2.067, 11.868], [5.641, 8.334, 14.439], [4.256, 7.725, 7.543], [8.502, 6.333, 9.64], [10.082, 6.181, 11.813], [6.817, 6.023, 7.92], [4.568, 10.226, 12.856], [0.906, 0.489, 12.311], [5.478, 7.83, 11.943], [6.251, 0.093, 9.163], [9.848, 2.943, 7.719], [9.446, 10.3, 7.956], [7.927, 8.859, 15.677], [4.066, 5.213, 5.54], [2.491, 2.65, 10.824], [5.896, 3.523, 7.572], [5.955, 1.586, 5.647], [10.474, 4.151, 5.429], [6.244, 3.152, 6.026], [1.408, 8.662, 7.779], [2.59, 8.597, 5.539], [10.284, 9.016, 5.817], [8.441, 7.936, 7.316], [5.408, 3.618, 11.351], [9.61, 0.13, 10.512], [6.064, 0.06, 6.26], [7.864, 3.404, 5.84], [1.165, 8.214, 6.246], [2.559, 4.74, 5.092], [1.379, 4.453, 7.595], [7.393, 9.394, 9.388], [5.684, 8.398, 17.024], [1.242, 4.994, 6.044], [0.971, 6.608, 6.075], [2.747, 6.94, 9.383], [0.833, 1.932, 13.08], [8.6, 0.053, 9.301], [3.229, 7.887, 13.315], [6.417, 3.917, 10.048], [9.262, 3.897, 6.504], [3.867, 6.323, 8.333], [1.267, 9.022, 10.472], [5.434, 0.229, 7.76], [4.122, 8.143, 5.945], [0.273, 6.897, 9.237], [6.134, 4.733, 8.633], [9.126, 5.378, 7.146], [7.634, 10.082, 6.103], [3.843, 5.244, 7.139], [5.27, 1.923, 16.494], [5.562, 7.666, 22.091], [5.56, 10.39, 21.898], [0.275, 2.427, 18.429], [9.061, 7.666, 22.09], [7.313, 5.18, 23.852], [0.44, 7.462, 18.474], [9.145, 3.765, 18.073], [9.064, 10.389, 21.898], [0.31, 2.739, 23.902], [9.061, 3.887, 23.479], [9.08, 5.013, 19.796], [7.452, 2.489, 18.384], [3.81, 5.18, 23.853], [9.059, 2.415, 22.09], [3.902, 7.32, 18.291], [3.81, 7.988, 23.904], [7.311, 2.738, 23.908], [9.052, 10.389, 19.805], [0.338, 1.112, 20.229], [9.054, 6.7, 18.686], [9.062, 9.136, 23.481], [0.312, 7.988, 23.904], [0.312, 10.431, 23.855], [0.271, 2.201, 16.359], [2.119, 4.798, 19.827], [9.076, 1.104, 18.199], [6.022, 0.833, 18.055], [7.19, 6.295, 20.271], [7.609, 9.162, 19.256], [1.606, 0.849, 18.035], [0.31, 5.181, 23.853], [2.062, 3.886, 23.479], [7.032, 7.35, 18.531], [3.704, 6.29, 20.126], [0.098, 9.115, 19.552], [7.311, 10.429, 23.855], [0.31, 3.793, 19.989], [7.378, 3.806, 19.945], [9.063, 5.14, 21.895], [3.722, 3.706, 20.136], [2.062, 10.389, 21.898], [5.562, 5.14, 21.896], [5.562, 2.415, 22.092], [7.337, 1.094, 20.265], [5.562, 3.887, 23.479], [7.311, 6.551, 22.379], [2.006, 6.094, 18.119], [5.569, 3.268, 18.174], [0.457, 6.327, 20.234], [2.062, 2.415, 22.09], [7.264, 2.623, 16.269], [3.811, 2.739, 23.905], [3.811, 1.3, 22.381], [5.44, 4.622, 19.783], [7.312, 7.988, 23.906], [2.06, 5.14, 21.896], [2.061, 9.136, 23.48], [3.608, 0.842, 16.27], [3.68, 6.41, 16.364], [0.31, 6.55, 22.378], [5.562, 9.137, 23.481], [0.31, 1.3, 22.379], [2.061, 7.667, 22.088], [3.811, 10.43, 23.856], [8.881, 6.624, 14.425], [5.504, 5.96, 18.251], [1.973, 10.307, 19.673], [2.367, 8.644, 18.567], [7.31, 1.301, 22.381], [3.811, 6.551, 22.378], [5.676, 10.314, 19.722], [6.203, 0.254, 15.489], [8.811, 0.737, 15.411], [3.751, 6.171, 11.656], [5.714, 5.636, 15.337], [4.102, 3.699, 15.874], [9.591, 4.138, 15.271], [3.155, 1.214, 11.108], [0.882, 9.962, 15.438], [7.944, 7.405, 12.169], [9.895, 2.284, 13.684], [5.16, 8.436, 19.428], [1.946, 3.653, 17.931], [1.751, 0.959, 15.951], [2.66, 4.792, 16.494], [3.807, 0.556, 20.117], [0.883, 7.707, 14.114], [1.376, 5.066, 15.247], [1.955, 1.846, 14.267], [10.154, 7.607, 16.542]]}, "structure_after_r2SCAN": {"cell_angstrom": [10.5, 10.5, 29.0], "elements": "O Si Si O O O Si O O O O Si O Si Si O Si Si O O O Si Si O O O O O O O O O Si O O O Si Si O O O Si O O O O Si O Si O Si O O O O Si O O Si Si O O Si Si O O Si O Si O O O Hf O O Hf O O Hf O O O Hf Hf Hf O O Hf O O Hf O O Hf O O O Hf O O O O O O Hf Hf O O O O O O O O O O O Hf Hf O O O O O O Hf Hf O O Hf O O Hf Hf Hf O O O O Hf O Hf Hf Hf O Sr Sr Sr O Sr O O Sr O O O Ta Ta O Sr O O O", "tags": "1101111001111010111110111011011110010100000000110000011001111100100100001221221122211221221112221111111221112112122212211121221222112222211112211111111111111111111", "positions_angstrom": [[1.663, 2.618, 9.382], [1.437, 7.987, 9.243], [0.545, 3.571, 8.693], [3.795, 3.7, 10.771], [10.348, 4.413, 9.849], [7.456, 1.261, 9.175], [4.615, 0.765, 11.596], [4.433, 6.752, 5.106], [5.133, 9.379, 5.602], [9.885, 8.93, 12.448], [4.886, 5.624, 9.326], [9.988, 5.929, 10.278], [1.465, 3.096, 11.94], [8.955, 9.348, 6.742], [4.669, 8.599, 13.015], [5.259, 4.156, 5.162], [8.678, 7.416, 15.736], [0.169, 9.878, 11.452], [7.6, 6.549, 16.578], [5.208, 10.494, 10.316], [5.547, 4.723, 12.481], [8.358, 6.497, 7.996], [6.248, 9.198, 15.599], [5.549, 2.08, 11.86], [5.686, 8.344, 14.314], [4.256, 7.725, 7.543], [8.506, 6.334, 9.636], [10.112, 6.222, 11.799], [6.817, 6.023, 7.92], [4.568, 10.235, 12.818], [0.917, 0.549, 12.246], [5.447, 7.837, 11.836], [6.256, 0.106, 9.154], [9.848, 2.943, 7.719], [9.446, 10.3, 7.956], [7.925, 8.906, 15.579], [4.066, 5.213, 5.54], [2.508, 2.667, 10.784], [5.896, 3.523, 7.572], [5.955, 1.586, 5.647], [10.474, 4.151, 5.429], [6.244, 3.152, 6.026], [1.408, 8.662, 7.779], [2.59, 8.597, 5.539], [10.284, 9.016, 5.817], [8.441, 7.936, 7.316], [5.42, 3.627, 11.334], [9.608, 0.177, 10.494], [6.064, 0.06, 6.26], [7.864, 3.404, 5.84], [1.165, 8.214, 6.246], [2.559, 4.74, 5.092], [1.379, 4.453, 7.595], [7.399, 9.414, 9.383], [5.651, 8.439, 16.893], [1.242, 4.994, 6.044], [0.971, 6.608, 6.075], [2.742, 6.937, 9.376], [0.817, 2.0, 12.999], [8.598, 0.081, 9.29], [3.232, 7.904, 13.255], [6.436, 3.926, 10.042], [9.262, 3.897, 6.504], [3.867, 6.323, 8.333], [1.254, 9.039, 10.458], [5.434, 0.229, 7.76], [4.122, 8.143, 5.945], [0.272, 6.902, 9.225], [6.134, 4.733, 8.633], [9.126, 5.378, 7.146], [7.634, 10.082, 6.103], [3.843, 5.244, 7.139], [5.234, 1.96, 16.358], [5.515, 7.697, 21.956], [5.514, 10.421, 21.762], [0.226, 2.472, 18.299], [9.014, 7.697, 21.954], [7.266, 5.211, 23.717], [0.416, 7.513, 18.373], [9.104, 3.823, 17.935], [9.017, 10.42, 21.762], [0.264, 2.77, 23.767], [9.014, 3.918, 23.344], [9.04, 5.056, 19.658], [7.407, 2.547, 18.253], [3.764, 5.212, 23.717], [9.012, 2.446, 21.954], [3.866, 7.371, 18.16], [3.764, 8.02, 23.769], [7.264, 2.769, 23.772], [9.002, 10.445, 19.67], [0.288, 1.158, 20.093], [9.022, 6.77, 18.598], [9.016, 9.167, 23.346], [0.265, 8.019, 23.768], [0.265, 10.462, 23.719], [0.221, 2.236, 16.23], [2.08, 4.834, 19.696], [9.025, 1.152, 18.062], [5.964, 0.894, 17.924], [7.133, 6.332, 20.136], [7.56, 9.225, 19.119], [1.573, 0.901, 17.912], [0.263, 5.212, 23.717], [2.015, 3.917, 23.343], [6.992, 7.413, 18.42], [3.668, 6.331, 19.988], [0.047, 9.172, 19.415], [7.264, 10.46, 23.719], [0.266, 3.836, 19.859], [7.34, 3.853, 19.814], [9.016, 5.171, 21.759], [3.689, 3.751, 19.978], [2.015, 10.42, 21.762], [5.515, 5.171, 21.761], [5.515, 2.446, 21.956], [7.287, 1.146, 20.127], [5.515, 3.918, 23.344], [7.264, 6.582, 22.243], [1.973, 6.133, 17.984], [5.54, 3.336, 18.028], [0.43, 6.369, 20.103], [2.015, 2.446, 21.954], [7.218, 2.691, 16.119], [3.765, 2.77, 23.77], [3.764, 1.331, 22.245], [5.406, 4.681, 19.647], [7.265, 8.019, 23.771], [2.014, 5.171, 21.76], [2.015, 9.167, 23.344], [3.58, 0.863, 16.149], [3.629, 6.45, 16.224], [0.264, 6.581, 22.243], [5.515, 9.168, 23.346], [0.263, 1.331, 22.244], [2.014, 7.698, 21.952], [3.764, 10.461, 23.72], [8.868, 6.652, 14.341], [5.466, 6.013, 18.103], [1.924, 10.352, 19.548], [2.323, 8.685, 18.46], [7.264, 1.332, 22.245], [3.764, 6.582, 22.243], [5.627, 10.365, 19.589], [6.182, 0.284, 15.364], [8.775, 0.789, 15.27], [3.73, 6.157, 11.646], [5.707, 5.606, 15.343], [4.028, 3.738, 15.755], [9.521, 4.185, 15.15], [3.162, 1.234, 11.087], [0.855, 10.014, 15.302], [7.934, 7.448, 12.156], [9.862, 2.346, 13.555], [5.123, 8.483, 19.292], [1.891, 3.695, 17.79], [1.721, 0.998, 15.847], [2.588, 4.848, 16.359], [3.759, 0.595, 19.983], [0.882, 7.721, 14.053], [1.306, 5.134, 15.113], [1.933, 1.929, 14.187], [10.143, 7.651, 16.438]]}, "run_times": ["melt and quench of 2 cells with the learned potential PET-MAD, 64 runs (163 atoms): 2,571 to 5,003 s each on 4 vCPUs (AMD EPYC, Intel Xeon).", "r²SCAN relaxation, 128 runs (163 atoms): 130 to 856 s each on 16 vCPUs (AMD EPYC, Intel Xeon).", "HSE06 single point, 4 runs (163 atoms): 419 to 709 s each on 16 vCPUs (AMD EPYC, Intel Xeon)."]}